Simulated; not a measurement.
{"material": "amorphous Ge₀.₈Sc₀.₂O₁.₉ on GaN", "family": "amorphous insulators on GaN and silicon carbide", "design": {"channel": "GaN", "host": "Ge", "guest": "Sc", "share": 0.2, "nitrogen": 0}, "what": "one periodic stack of amorphous Ge₀.₈Sc₀.₂O₁.₉ and GaN(0001), with two interfaces", "formula": "Ga120Sc8Ge32H18N120O85", "method": "Quenched from the melt with the learned potential PET-MAD, and partly relaxed in r²SCAN with the channel's inner planes held. The barriers use this stack's line-up, HSE06 edges for the channel, and dielectric-dependent PBE0 edges for the vibrating glass. The channel is two mirrored halves, whose backs are capped with hydrogen and face each other across a gap.", "check_against_measurements": {"summary": "Barriers for holes were compared with 18 photoemission values from three groups, mostly of simple oxides on GaN. A change of insulator within one group's values was 0.63 eV off, against 1.03 eV for predicting no change, but among the metal oxides alone it was hardly better than predicting no change. Barriers for electrons failed the same check (1.6 eV off, no better than no change), and oxynitrides, the interface's own dipole and the other properties are unchecked.", "properties": {"barrier for holes": {"bar": "missed, with an error in a change of 0.63 eV, where 0.5 was allowed and predicting no change gives 1.03", "least_change_taken_as_resolved": "0.65 eV"}}, "failed": {"barrier for electrons": "an error in a change of 1.63 eV, against a bar of 0.50 and 1.60 for predicting no change"}}, "known_limit": "Against 12 measured cases on GaN and SiC, ten of this method's conduction edges were within about 0.8 eV, as often high as low. MgO's was about 3 eV too low, and that of an oxide of Al and Ti 1.5 eV too high. So a change in the barrier for electrons between insulators was no better than predicting none.", "caveats": ["By our own rule, a cell is partly crystallised if its cations' strongest Bragg peak is over half a perfect crystal's. Glassy ones have 0.15 to 0.4 of it, and some lie between.", "The hybrid's gaps of these glasses can miss those of real films by about 2 eV either way. Silica's is 9.9 eV against a measured 8.9 (Afanas'ev and Stesmans, 2000), and MgO's barriers on GaN are 2.3 eV for holes and 0.1 for electrons, against a measured 1.2 and 2.8 (Supardan and colleagues, 2019)."], "quench_ps": 14.1, "partly_crystallised": false, "strongest_bragg_peak_of_the_cations": 0.214, "barriers_ev": {"electrons": 1.483, "holes": 1.644}, "r2scan_gap_at_one_k_point_ev": 1.785, "largest_force_left_ev_angstrom": 0.089, "structure_from_learned_potential": {"lattice_angstrom": [[9.567, 5.524, 0.0], [-9.567, 5.524, 0.0], [0.0, 0.0, 48.927]], "sites_fractional": [["Ga", 0.0011, 0.5003, 0.5763], ["Ga", 0.1699, 0.8322, 0.5712], ["Ga", 0.0088, 0.0078, 0.5707], ["Ga", 0.1746, 0.3435, 0.5758], ["Ga", 0.3395, 0.6735, 0.5712], ["Ga", 0.3359, 0.1615, 0.5769], ["Ga", 0.503, 0.5048, 0.5747], ["Ga", 0.6805, 0.839, 0.5742], ["Ga", 0.5066, 0.0002, 0.5727], ["Ga", 0.6689, 0.3351, 0.5751], ["Ga", 0.8419, 0.678, 0.5724], ["Ga", 0.8408, 0.1676, 0.5734], ["N", 0.1667, 0.662, 0.56], ["N", 0.3399, 0.0015, 0.56], ["N", 0.1794, 0.1785, 0.5615], ["N", 0.3385, 0.5052, 0.5601], ["N", 0.5113, 0.8368, 0.5599], ["N", 0.5001, 0.3334, 0.5626], ["N", 0.6707, 0.6691, 0.5607], ["N", 0.8402, 0.0041, 0.5588], ["N", 0.673, 0.1709, 0.5611], ["N", 0.8354, 0.5044, 0.5617], ["N", 0.0067, 0.8378, 0.5584], ["N", 0.0056, 0.3371, 0.5614], ["Ga", 0.1656, 0.6649, 0.5203], ["Ga", 0.3344, 0.0011, 0.5204], ["Ga", 0.1698, 0.1696, 0.5211], ["Ga", 0.3337, 0.4998, 0.5206], ["Ga", 0.502, 0.834, 0.5202], ["Ga", 0.4995, 0.3328, 0.5218], ["Ga", 0.6667, 0.6669, 0.5207], ["Ga", 0.8336, 0.0005, 0.5198], ["Ga", 0.6679, 0.1678, 0.5209], ["Ga", 0.8337, 0.5003, 0.5213], ["Ga", 0.0005, 0.8334, 0.5194], ["Ga", 0.0014, 0.3343, 0.5213], ["N", 0.0, 0.5, 0.5073], ["N", 0.1667, 0.8333, 0.5073], ["N", 0.0, 0.0, 0.5073], ["N", 0.1667, 0.3333, 0.5073], ["N", 0.3333, 0.6667, 0.5073], ["N", 0.3333, 0.1667, 0.5073], ["N", 0.5, 0.5, 0.5073], ["N", 0.6667, 0.8333, 0.5073], ["N", 0.5, 0.0, 0.5073], ["N", 0.6667, 0.3333, 0.5073], ["N", 0.8333, 0.6667, 0.5073], ["N", 0.8333, 0.1667, 0.5073], ["Ga", 0.0, 0.5, 0.4673], ["Ga", 0.1667, 0.8333, 0.4673], ["Ga", 0.0, 0.0, 0.4673], ["Ga", 0.1667, 0.3333, 0.4673], ["Ga", 0.3333, 0.6667, 0.4673], ["Ga", 0.3333, 0.1667, 0.4673], ["Ga", 0.5, 0.5, 0.4673], ["Ga", 0.6667, 0.8333, 0.4673], ["Ga", 0.5, 0.0, 0.4673], ["Ga", 0.6667, 0.3333, 0.4673], ["Ga", 0.8333, 0.6667, 0.4673], ["Ga", 0.8333, 0.1667, 0.4673], ["N", 0.1667, 0.6667, 0.4542], ["N", 0.3333, 1.0, 0.4542], ["N", 0.1667, 0.1667, 0.4542], ["N", 0.3333, 0.5, 0.4542], ["N", 0.5, 0.8333, 0.4542], ["N", 0.5, 0.3333, 0.4542], ["N", 0.6667, 0.6667, 0.4542], ["N", 0.8333, 1.0, 0.4542], ["N", 0.6667, 0.1667, 0.4542], ["N", 0.8333, 0.5, 0.4542], ["N", 0.0, 0.8333, 0.4542], ["N", 1.0, 0.3333, 0.4542], ["Ga", 0.1667, 0.6667, 0.4142], ["Ga", 0.3333, 1.0, 0.4142], ["Ga", 0.1667, 0.1667, 0.4142], ["Ga", 0.3333, 0.5, 0.4142], ["Ga", 0.5, 0.8333, 0.4142], ["Ga", 0.5, 0.3333, 0.4142], ["Ga", 0.6667, 0.6667, 0.4142], ["Ga", 0.8333, 1.0, 0.4142], ["Ga", 0.6667, 0.1667, 0.4142], ["Ga", 0.8333, 0.5, 0.4142], ["Ga", 0.0, 0.8333, 0.4142], ["Ga", 1.0, 0.3333, 0.4142], ["N", 0.0, 0.5, 0.4011], ["N", 0.1667, 0.8333, 0.4011], ["N", 0.0, 0.0, 0.4011], ["N", 0.1667, 0.3333, 0.4011], ["N", 0.3333, 0.6667, 0.4011], ["N", 0.3333, 0.1667, 0.4011], ["N", 0.5, 0.5, 0.4011], ["N", 0.6667, 0.8333, 0.4011], ["N", 0.5, 0.0, 0.4011], ["N", 0.6667, 0.3333, 0.4011], ["N", 0.8333, 0.6667, 0.4011], ["N", 0.8333, 0.1667, 0.4011], ["Ga", 0.0, 0.5, 0.3611], ["Ga", 0.1667, 0.8333, 0.3611], ["Ga", 0.0, 0.0, 0.3611], ["Ga", 0.1667, 0.3333, 0.3611], ["Ga", 0.3333, 0.6667, 0.3611], ["Ga", 0.3333, 0.1667, 0.3611], ["Ga", 0.5, 0.5, 0.3611], ["Ga", 0.6667, 0.8333, 0.3611], ["Ga", 0.5, 0.0, 0.3611], ["Ga", 0.6667, 0.3333, 0.3611], ["Ga", 0.8333, 0.6667, 0.3611], ["Ga", 0.8333, 0.1667, 0.3611], ["N", 0.1667, 0.6667, 0.348], ["N", 0.3333, 1.0, 0.348], ["N", 0.1667, 0.1667, 0.348], ["N", 0.3333, 0.5, 0.348], ["N", 0.5, 0.8333, 0.348], ["N", 0.5, 0.3333, 0.348], ["N", 0.6667, 0.6667, 0.348], ["N", 0.8333, 1.0, 0.348], ["N", 0.6667, 0.1667, 0.348], ["N", 0.8333, 0.5, 0.348], ["N", 0.0, 0.8333, 0.348], ["N", 1.0, 0.3333, 0.348], ["H", 0.3333, 1.0, 0.3272], ["H", 0.1667, 0.1667, 0.3272], ["H", 0.3333, 0.5, 0.3272], ["H", 0.5, 0.8333, 0.3272], ["H", 0.6667, 0.6667, 0.3272], ["H", 0.6667, 0.1667, 0.3272], ["H", 0.8333, 0.5, 0.3272], ["H", 0.0, 0.8333, 0.3272], ["H", 1.0, 0.3333, 0.3272], ["Ga", 0.9816, 0.4862, 0.9999], ["Ga", 0.1629, 0.8322, 0.998], ["Ga", 0.9993, 0.0001, 0.0001], ["Ga", 0.1638, 0.3298, 0.0001], ["Ga", 0.328, 0.6603, 0.0001], ["Ga", 0.3313, 0.1703, 0.0008], ["Ga", 0.5036, 0.5024, 0.9996], ["Ga", 0.6618, 0.8438, 0.9995], ["Ga", 0.4976, 0.9957, 0.0052], ["Ga", 0.6561, 0.3287, 0.0004], ["Ga", 0.8338, 0.6652, 0.9991], ["Ga", 0.8388, 0.1825, 0.9999], ["N", 0.1562, 0.6593, 0.0106], ["N", 0.3322, 0.0021, 0.0129], ["N", 0.1647, 0.1647, 0.0142], ["N", 0.3332, 0.496, 0.0125], ["N", 0.49, 0.8272, 0.0152], ["N", 0.4958, 0.3333, 0.0143], ["N", 0.6699, 0.6767, 0.0112], ["N", 0.8334, 0.0086, 0.0115], ["N", 0.6639, 0.164, 0.0134], ["N", 0.8221, 0.4942, 0.0137], ["N", 0.9989, 0.8326, 0.0129], ["N", 0.0049, 0.3375, 0.015], ["Ga", 0.165, 0.6656, 0.052], ["Ga", 0.332, 0.0005, 0.0533], ["Ga", 0.1664, 0.1667, 0.0534], ["Ga", 0.3332, 0.4988, 0.0526], ["Ga", 0.4988, 0.8316, 0.0543], ["Ga", 0.4995, 0.3333, 0.0535], ["Ga", 0.6675, 0.668, 0.0522], ["Ga", 0.8339, 0.0016, 0.0523], ["Ga", 0.6676, 0.1673, 0.0536], ["Ga", 0.8322, 0.4995, 0.0532], ["Ga", 0.0001, 0.8332, 0.0526], ["Ga", 0.0012, 0.3341, 0.0538], ["N", 0.0, 0.5, 0.0662], ["N", 0.1667, 0.8333, 0.0662], ["N", 0.0, 0.0, 0.0662], ["N", 0.1667, 0.3333, 0.0662], ["N", 0.3333, 0.6667, 0.0662], ["N", 0.3333, 0.1667, 0.0662], ["N", 0.5, 0.5, 0.0662], ["N", 0.6667, 0.8333, 0.0662], ["N", 0.5, 0.0, 0.0662], ["N", 0.6667, 0.3333, 0.0662], ["N", 0.8333, 0.6667, 0.0662], ["N", 0.8333, 0.1667, 0.0662], ["Ga", 0.0, 0.5, 0.1062], ["Ga", 0.1667, 0.8333, 0.1062], ["Ga", 0.0, 0.0, 0.1062], ["Ga", 0.1667, 0.3333, 0.1062], ["Ga", 0.3333, 0.6667, 0.1062], ["Ga", 0.3333, 0.1667, 0.1062], ["Ga", 0.5, 0.5, 0.1062], ["Ga", 0.6667, 0.8333, 0.1062], ["Ga", 0.5, 0.0, 0.1062], ["Ga", 0.6667, 0.3333, 0.1062], ["Ga", 0.8333, 0.6667, 0.1062], ["Ga", 0.8333, 0.1667, 0.1062], ["N", 0.1667, 0.6667, 0.1192], ["N", 0.3333, 1.0, 0.1192], ["N", 0.1667, 0.1667, 0.1192], ["N", 0.3333, 0.5, 0.1192], ["N", 0.5, 0.8333, 0.1192], ["N", 0.5, 0.3333, 0.1192], ["N", 0.6667, 0.6667, 0.1192], ["N", 0.8333, 1.0, 0.1192], ["N", 0.6667, 0.1667, 0.1192], ["N", 0.8333, 0.5, 0.1192], ["N", 0.0, 0.8333, 0.1192], ["N", 1.0, 0.3333, 0.1192], ["Ga", 0.1667, 0.6667, 0.1592], ["Ga", 0.3333, 1.0, 0.1592], ["Ga", 0.1667, 0.1667, 0.1592], ["Ga", 0.3333, 0.5, 0.1592], ["Ga", 0.5, 0.8333, 0.1592], ["Ga", 0.5, 0.3333, 0.1592], ["Ga", 0.6667, 0.6667, 0.1592], ["Ga", 0.8333, 1.0, 0.1592], ["Ga", 0.6667, 0.1667, 0.1592], ["Ga", 0.8333, 0.5, 0.1592], ["Ga", 0.0, 0.8333, 0.1592], ["Ga", 1.0, 0.3333, 0.1592], ["N", 0.0, 0.5, 0.1723], ["N", 0.1667, 0.8333, 0.1723], ["N", 0.0, 0.0, 0.1723], ["N", 0.1667, 0.3333, 0.1723], ["N", 0.3333, 0.6667, 0.1723], ["N", 0.3333, 0.1667, 0.1723], ["N", 0.5, 0.5, 0.1723], ["N", 0.6667, 0.8333, 0.1723], ["N", 0.5, 0.0, 0.1723], ["N", 0.6667, 0.3333, 0.1723], ["N", 0.8333, 0.6667, 0.1723], ["N", 0.8333, 0.1667, 0.1723], ["Ga", 0.0, 0.5, 0.2123], ["Ga", 0.1667, 0.8333, 0.2123], ["Ga", 0.0, 0.0, 0.2123], ["Ga", 0.1667, 0.3333, 0.2123], ["Ga", 0.3333, 0.6667, 0.2123], ["Ga", 0.3333, 0.1667, 0.2123], ["Ga", 0.5, 0.5, 0.2123], ["Ga", 0.6667, 0.8333, 0.2123], ["Ga", 0.5, 0.0, 0.2123], ["Ga", 0.6667, 0.3333, 0.2123], ["Ga", 0.8333, 0.6667, 0.2123], ["Ga", 0.8333, 0.1667, 0.2123], ["N", 0.1667, 0.6667, 0.2254], ["N", 0.3333, 1.0, 0.2254], ["N", 0.1667, 0.1667, 0.2254], ["N", 0.3333, 0.5, 0.2254], ["N", 0.5, 0.8333, 0.2254], ["N", 0.5, 0.3333, 0.2254], ["N", 0.6667, 0.6667, 0.2254], ["N", 0.8333, 1.0, 0.2254], ["N", 0.6667, 0.1667, 0.2254], ["N", 0.8333, 0.5, 0.2254], ["N", 0.0, 0.8333, 0.2254], ["N", 1.0, 0.3333, 0.2254], ["H", 0.3333, 1.0, 0.2463], ["H", 0.1667, 0.1667, 0.2463], ["H", 0.3333, 0.5, 0.2463], ["H", 0.5, 0.8333, 0.2463], ["H", 0.6667, 0.6667, 0.2463], ["H", 0.6667, 0.1667, 0.2463], ["H", 0.8333, 0.5, 0.2463], ["H", 0.0, 0.8333, 0.2463], ["H", 1.0, 0.3333, 0.2463], ["Ge", 0.8712, 0.545, 0.6875], ["O", 0.994, 0.0491, 0.7068], ["O", 0.5166, 0.7355, 0.8336], ["O", 0.3941, 0.3286, 0.7135], ["Sc", 0.5505, 0.1637, 0.6379], ["O", 0.2587, 0.5524, 0.8041], ["O", 0.9589, 0.0402, 0.7649], ["O", 0.1158, 0.291, 0.9638], ["O", 0.092, 0.6435, 0.9295], ["O", 0.3204, 0.2182, 0.9628], ["O", 0.3828, 0.5986, 0.877], ["Ge", 0.225, 0.9469, 0.6302], ["O", 0.4971, 0.9127, 0.8699], ["O", 0.7981, 0.7871, 0.8557], ["Ge", 0.7444, 0.2907, 0.9443], ["O", 0.16, 0.1486, 0.9143], ["Ge", 0.8915, 0.0717, 0.7312], ["O", 0.1915, 0.3929, 0.6134], ["Ge", 0.9285, 0.8758, 0.6279], ["O", 0.5744, 0.7397, 0.9207], ["O", 0.8728, 0.7472, 0.7552], ["O", 0.8283, 0.6325, 0.8135], ["O", 0.9949, 0.9383, 0.8071], ["Ge", 0.3505, 0.5237, 0.6272], ["O", 0.4244, 0.1691, 0.8158], ["Ge", 0.9203, 0.6137, 0.9323], ["O", 0.4684, 0.8155, 0.7803], ["O", 0.5842, 0.8622, 0.6503], ["O", 0.7401, 0.9069, 0.7379], ["O", 0.603, 0.2794, 0.9638], ["Ge", 0.0326, 0.1202, 0.6738], ["O", 0.1756, 0.2608, 0.7796], ["Ge", 0.8003, 0.1769, 0.8286], ["O", 0.4114, 0.4202, 0.8115], ["Sc", 0.2929, 0.13, 0.8921], ["Ge", 0.3463, 0.2597, 0.8284], ["O", 0.7497, 0.3076, 0.8236], ["O", 0.3665, 0.6896, 0.6094], ["O", 0.0474, 0.0077, 0.6065], ["Ge", 0.4725, 0.4876, 0.7321], ["O", 0.0726, 0.8934, 0.6495], ["O", 0.8591, 0.7068, 0.6108], ["O", 0.8515, 0.4945, 0.7679], ["Ge", 0.4645, 0.3554, 0.9428], ["O", 0.8952, 0.7173, 0.9083], ["O", 0.1624, 0.7192, 0.7773], ["Ge", 0.023, 0.5417, 0.7783], ["O", 0.8191, 0.1508, 0.8626], ["O", 0.9256, 0.1779, 0.8076], ["O", 0.3797, 0.438, 0.6619], ["Ge", 0.7372, 0.002, 0.6333], ["O", 0.6356, 0.0281, 0.8172], ["Ge", 0.2323, 0.8166, 0.9322], ["O", 0.561, 0.4974, 0.9645], ["O", 0.3326, 0.8192, 0.8265], ["Ge", 0.4851, 0.584, 0.9017], ["O", 0.9064, 0.6444, 0.9664], ["Sc", 0.04, 0.4129, 0.7201], ["Sc", 0.9161, 0.31, 0.6407], ["Ge", 0.3718, 0.2864, 0.6783], ["O", 0.006, 0.523, 0.8151], ["O", 0.5322, 0.9871, 0.6101], ["O", 0.8661, 0.3254, 0.9717], ["O", 0.7452, 0.5143, 0.7131], ["Ge", 0.4913, 0.7894, 0.9451], ["O", 0.8821, 0.2169, 0.7265], ["Ge", 0.9145, 0.7999, 0.829], ["O", 0.073, 0.4443, 0.7599], ["O", 0.1627, 0.1753, 0.8311], ["O", 0.3469, 0.1133, 0.6146], ["O", 0.9605, 0.4762, 0.6133], ["Ge", 0.1387, 0.1618, 0.9486], ["O", 0.3888, 0.4365, 0.922], ["Ge", 0.3011, 0.7238, 0.7951], ["O", 0.835, 0.4081, 0.6631], ["Sc", 0.5908, 0.351, 0.8798], ["O", 0.4921, 0.2456, 0.6666], ["O", 0.3566, 0.656, 0.9636], ["O", 0.3417, 0.6352, 0.6558], ["O", 0.3557, 0.9261, 0.6501], ["O", 0.2314, 0.8871, 0.9635], ["O", 0.4948, 0.5272, 0.6119], ["Ge", 0.1816, 0.8318, 0.87], ["O", 0.6026, 0.5117, 0.7557], ["Ge", 0.7761, 0.5673, 0.747], ["O", 0.1842, 0.8116, 0.6074], ["O", 0.7486, 0.8733, 0.6107], ["Ge", 0.8452, 0.4917, 0.8271], ["O", 0.2253, 0.4708, 0.7059], ["O", 0.6246, 0.5578, 0.8894], ["O", 0.8499, 0.6453, 0.6629], ["Ge", 0.366, 0.5582, 0.6857], ["O", 0.6597, 0.3333, 0.6132], ["O", 0.8886, 0.985, 0.6524], ["Sc", 0.4592, 0.0423, 0.8371], ["O", 0.0094, 0.5638, 0.7069], ["O", 0.4004, 0.2923, 0.8639], ["Ge", 0.4325, 0.8341, 0.6336], ["Ge", 0.0517, 0.1275, 0.801], ["O", 0.8596, 0.1534, 0.6107], ["O", 0.624, 0.9078, 0.9669], ["Ge", 0.2992, 0.4349, 0.7874], ["Ge", 0.8162, 0.8611, 0.7648], ["O", 0.7903, 0.5049, 0.8622], ["O", 0.3672, 0.509, 0.756], ["O", 0.0185, 0.2672, 0.6689], ["O", 0.4796, 0.2582, 0.915], ["O", 0.576, 0.1758, 0.8694], ["Sc", 0.818, 0.5218, 0.6305], ["O", 0.2238, 0.7016, 0.8724], ["O", 0.7983, 0.4394, 0.9227], ["O", 0.7251, 0.8256, 0.7959], ["O", 0.7106, 0.1497, 0.9251], ["O", 0.204, 0.1529, 0.6691], ["Ge", 0.3941, 0.7419, 0.8574], ["Ge", 0.5899, 0.8527, 0.8067], ["O", 0.0241, 0.0019, 0.9633], ["O", 0.2005, 0.9042, 0.9048], ["O", 0.279, 0.0028, 0.8583], ["O", 0.0132, 0.766, 0.8555], ["Sc", 0.6589, 0.0735, 0.8874], ["Ge", 0.8034, 0.6638, 0.8776], ["O", 0.4072, 0.8629, 0.9263], ["O", 0.7182, 0.1375, 0.6505], ["O", 0.5136, 0.6191, 0.7068]]}, "structure_after_r2scan": {"lattice_angstrom": [[9.567, 5.524, 0.0], [-9.567, 5.524, 0.0], [0.0, 0.0, 48.927]], "sites_fractional": [["Ga", 0.9992, 0.4985, 0.576], ["Ga", 0.1684, 0.8308, 0.5708], ["Ga", 0.0069, 0.0059, 0.5708], ["Ga", 0.1725, 0.3419, 0.5755], ["Ga", 0.3379, 0.672, 0.5711], ["Ga", 0.3338, 0.1595, 0.5767], ["Ga", 0.5006, 0.5028, 0.5745], ["Ga", 0.6784, 0.8373, 0.5741], ["Ga", 0.5044, 0.999, 0.5724], ["Ga", 0.6667, 0.3332, 0.5749], ["Ga", 0.8399, 0.676, 0.5721], ["Ga", 0.8389, 0.1657, 0.5734], ["N", 0.1654, 0.6608, 0.5599], ["N", 0.3382, 0.0004, 0.5598], ["N", 0.1773, 0.1765, 0.5616], ["N", 0.3367, 0.5039, 0.56], ["N", 0.5098, 0.8356, 0.5599], ["N", 0.498, 0.3317, 0.5624], ["N", 0.6686, 0.6675, 0.5607], ["N", 0.8385, 0.0023, 0.5589], ["N", 0.6716, 0.1694, 0.561], ["N", 0.8336, 0.5027, 0.5615], ["N", 0.0051, 0.8366, 0.5583], ["N", 0.0036, 0.3352, 0.5613], ["Ga", 0.1655, 0.6647, 0.5203], ["Ga", 0.3343, 0.0011, 0.5203], ["Ga", 0.1696, 0.1695, 0.5212], ["Ga", 0.3335, 0.4997, 0.5205], ["Ga", 0.502, 0.834, 0.5202], ["Ga", 0.4991, 0.3326, 0.5217], ["Ga", 0.6664, 0.6668, 0.5207], ["Ga", 0.8335, 0.0003, 0.5199], ["Ga", 0.6678, 0.1676, 0.5209], ["Ga", 0.8335, 0.5001, 0.5212], ["Ga", 0.0003, 0.8334, 0.5194], ["Ga", 0.0011, 0.334, 0.5213], ["N", 0.0, 0.5, 0.5073], ["N", 0.1667, 0.8333, 0.5073], ["N", 0.0, 0.0, 0.5073], ["N", 0.1667, 0.3333, 0.5073], ["N", 0.3333, 0.6667, 0.5073], ["N", 0.3333, 0.1667, 0.5073], ["N", 0.5, 0.5, 0.5073], ["N", 0.6667, 0.8333, 0.5073], ["N", 0.5, 0.0, 0.5073], ["N", 0.6667, 0.3333, 0.5073], ["N", 0.8333, 0.6667, 0.5073], ["N", 0.8333, 0.1667, 0.5073], ["Ga", 0.0, 0.5, 0.4673], ["Ga", 0.1667, 0.8333, 0.4673], ["Ga", 0.0, 0.0, 0.4673], ["Ga", 0.1667, 0.3333, 0.4673], ["Ga", 0.3333, 0.6667, 0.4673], ["Ga", 0.3333, 0.1667, 0.4673], ["Ga", 0.5, 0.5, 0.4673], ["Ga", 0.6667, 0.8333, 0.4673], ["Ga", 0.5, 0.0, 0.4673], ["Ga", 0.6667, 0.3333, 0.4673], ["Ga", 0.8333, 0.6667, 0.4673], ["Ga", 0.8333, 0.1667, 0.4673], ["N", 0.1667, 0.6667, 0.4542], ["N", 0.3333, 1.0, 0.4542], ["N", 0.1667, 0.1667, 0.4542], ["N", 0.3333, 0.5, 0.4542], ["N", 0.5, 0.8333, 0.4542], ["N", 0.5, 0.3333, 0.4542], ["N", 0.6667, 0.6667, 0.4542], ["N", 0.8333, 1.0, 0.4542], ["N", 0.6667, 0.1667, 0.4542], ["N", 0.8333, 0.5, 0.4542], ["N", 0.0, 0.8333, 0.4542], ["N", 1.0, 0.3333, 0.4542], ["Ga", 0.1667, 0.6667, 0.4142], ["Ga", 0.3333, 1.0, 0.4142], ["Ga", 0.1667, 0.1667, 0.4142], ["Ga", 0.3333, 0.5, 0.4142], ["Ga", 0.5, 0.8333, 0.4142], ["Ga", 0.5, 0.3333, 0.4142], ["Ga", 0.6667, 0.6667, 0.4142], ["Ga", 0.8333, 1.0, 0.4142], ["Ga", 0.6667, 0.1667, 0.4142], ["Ga", 0.8333, 0.5, 0.4142], ["Ga", 0.0, 0.8333, 0.4142], ["Ga", 1.0, 0.3333, 0.4142], ["N", 0.0, 0.5, 0.4011], ["N", 0.1667, 0.8333, 0.4011], ["N", 0.0, 0.0, 0.4011], ["N", 0.1667, 0.3333, 0.4011], ["N", 0.3333, 0.6667, 0.4011], ["N", 0.3333, 0.1667, 0.4011], ["N", 0.5, 0.5, 0.4011], ["N", 0.6667, 0.8333, 0.4011], ["N", 0.5, 0.0, 0.4011], ["N", 0.6667, 0.3333, 0.4011], ["N", 0.8333, 0.6667, 0.4011], ["N", 0.8333, 0.1667, 0.4011], ["Ga", 0.0, 0.5, 0.3611], ["Ga", 0.1667, 0.8333, 0.3611], ["Ga", 0.0, 0.0, 0.3611], ["Ga", 0.1667, 0.3333, 0.3611], ["Ga", 0.3333, 0.6667, 0.3611], ["Ga", 0.3333, 0.1667, 0.3611], ["Ga", 0.5, 0.5, 0.3611], ["Ga", 0.6667, 0.8333, 0.3611], ["Ga", 0.5, 0.0, 0.3611], ["Ga", 0.6667, 0.3333, 0.3611], ["Ga", 0.8333, 0.6667, 0.3611], ["Ga", 0.8333, 0.1667, 0.3611], ["N", 0.1667, 0.6667, 0.348], ["N", 0.3333, 1.0, 0.348], ["N", 0.1667, 0.1667, 0.348], ["N", 0.3333, 0.5, 0.348], ["N", 0.5, 0.8333, 0.348], ["N", 0.5, 0.3333, 0.348], ["N", 0.6667, 0.6667, 0.348], ["N", 0.8333, 1.0, 0.348], ["N", 0.6667, 0.1667, 0.348], ["N", 0.8333, 0.5, 0.348], ["N", 0.0, 0.8333, 0.348], ["N", 1.0, 0.3333, 0.348], ["H", 0.3333, 1.0, 0.3272], ["H", 0.1667, 0.1667, 0.3272], ["H", 0.3333, 0.5, 0.3272], ["H", 0.5, 0.8333, 0.3272], ["H", 0.6667, 0.6667, 0.3272], ["H", 0.6667, 0.1667, 0.3272], ["H", 0.8333, 0.5, 0.3272], ["H", 0.0, 0.8333, 0.3272], ["H", 1.0, 0.3333, 0.3272], ["Ga", 0.9817, 0.485, 1.0], ["Ga", 0.1626, 0.8309, 0.9978], ["Ga", 0.9983, 0.9984, 0.0001], ["Ga", 0.1632, 0.3289, 0.9998], ["Ga", 0.3279, 0.6591, 0.0], ["Ga", 0.33, 0.1685, 0.0007], ["Ga", 0.5029, 0.5007, 0.9993], ["Ga", 0.6615, 0.8422, 0.9994], ["Ga", 0.4966, 0.9949, 0.005], ["Ga", 0.6552, 0.3271, 0.0002], ["Ga", 0.8335, 0.6633, 0.9988], ["Ga", 0.8376, 0.1804, 0.9998], ["N", 0.1563, 0.6583, 0.0106], ["N", 0.3311, 0.0008, 0.0128], ["N", 0.1639, 0.1638, 0.0141], ["N", 0.3329, 0.4948, 0.0125], ["N", 0.4902, 0.8268, 0.015], ["N", 0.4951, 0.3317, 0.0141], ["N", 0.6694, 0.6748, 0.011], ["N", 0.8326, 0.007, 0.0115], ["N", 0.6632, 0.1631, 0.0133], ["N", 0.822, 0.4926, 0.0135], ["N", 0.9983, 0.8309, 0.0126], ["N", 0.0039, 0.3357, 0.0148], ["Ga", 0.165, 0.6655, 0.0519], ["Ga", 0.3319, 0.0004, 0.0532], ["Ga", 0.1663, 0.1667, 0.0533], ["Ga", 0.3332, 0.4985, 0.0526], ["Ga", 0.4988, 0.8316, 0.0542], ["Ga", 0.4993, 0.3332, 0.0534], ["Ga", 0.6675, 0.6679, 0.0521], ["Ga", 0.8337, 0.0015, 0.0523], ["Ga", 0.6674, 0.1673, 0.0536], ["Ga", 0.832, 0.4993, 0.0531], ["Ga", 1.0, 0.8331, 0.0525], ["Ga", 0.0013, 0.334, 0.0538], ["N", 0.0, 0.5, 0.0662], ["N", 0.1667, 0.8333, 0.0662], ["N", 0.0, 0.0, 0.0662], ["N", 0.1667, 0.3333, 0.0662], ["N", 0.3333, 0.6667, 0.0662], ["N", 0.3333, 0.1667, 0.0662], ["N", 0.5, 0.5, 0.0662], ["N", 0.6667, 0.8333, 0.0662], ["N", 0.5, 0.0, 0.0662], ["N", 0.6667, 0.3333, 0.0662], ["N", 0.8333, 0.6667, 0.0662], ["N", 0.8333, 0.1667, 0.0662], ["Ga", 0.0, 0.5, 0.1062], ["Ga", 0.1667, 0.8333, 0.1062], ["Ga", 0.0, 0.0, 0.1062], ["Ga", 0.1667, 0.3333, 0.1062], ["Ga", 0.3333, 0.6667, 0.1062], ["Ga", 0.3333, 0.1667, 0.1062], ["Ga", 0.5, 0.5, 0.1062], ["Ga", 0.6667, 0.8333, 0.1062], ["Ga", 0.5, 0.0, 0.1062], ["Ga", 0.6667, 0.3333, 0.1062], ["Ga", 0.8333, 0.6667, 0.1062], ["Ga", 0.8333, 0.1667, 0.1062], ["N", 0.1667, 0.6667, 0.1192], ["N", 0.3333, 1.0, 0.1192], ["N", 0.1667, 0.1667, 0.1192], ["N", 0.3333, 0.5, 0.1192], ["N", 0.5, 0.8333, 0.1192], ["N", 0.5, 0.3333, 0.1192], ["N", 0.6667, 0.6667, 0.1192], ["N", 0.8333, 1.0, 0.1192], ["N", 0.6667, 0.1667, 0.1192], ["N", 0.8333, 0.5, 0.1192], ["N", 0.0, 0.8333, 0.1192], ["N", 1.0, 0.3333, 0.1192], ["Ga", 0.1667, 0.6667, 0.1592], ["Ga", 0.3333, 1.0, 0.1592], ["Ga", 0.1667, 0.1667, 0.1592], ["Ga", 0.3333, 0.5, 0.1592], ["Ga", 0.5, 0.8333, 0.1592], ["Ga", 0.5, 0.3333, 0.1592], ["Ga", 0.6667, 0.6667, 0.1592], ["Ga", 0.8333, 1.0, 0.1592], ["Ga", 0.6667, 0.1667, 0.1592], ["Ga", 0.8333, 0.5, 0.1592], ["Ga", 0.0, 0.8333, 0.1592], ["Ga", 1.0, 0.3333, 0.1592], ["N", 0.0, 0.5, 0.1723], ["N", 0.1667, 0.8333, 0.1723], ["N", 0.0, 0.0, 0.1723], ["N", 0.1667, 0.3333, 0.1723], ["N", 0.3333, 0.6667, 0.1723], ["N", 0.3333, 0.1667, 0.1723], ["N", 0.5, 0.5, 0.1723], ["N", 0.6667, 0.8333, 0.1723], ["N", 0.5, 0.0, 0.1723], ["N", 0.6667, 0.3333, 0.1723], ["N", 0.8333, 0.6667, 0.1723], ["N", 0.8333, 0.1667, 0.1723], ["Ga", 0.0, 0.5, 0.2123], ["Ga", 0.1667, 0.8333, 0.2123], ["Ga", 0.0, 0.0, 0.2123], ["Ga", 0.1667, 0.3333, 0.2123], ["Ga", 0.3333, 0.6667, 0.2123], ["Ga", 0.3333, 0.1667, 0.2123], ["Ga", 0.5, 0.5, 0.2123], ["Ga", 0.6667, 0.8333, 0.2123], ["Ga", 0.5, 0.0, 0.2123], ["Ga", 0.6667, 0.3333, 0.2123], ["Ga", 0.8333, 0.6667, 0.2123], ["Ga", 0.8333, 0.1667, 0.2123], ["N", 0.1667, 0.6667, 0.2254], ["N", 0.3333, 1.0, 0.2254], ["N", 0.1667, 0.1667, 0.2254], ["N", 0.3333, 0.5, 0.2254], ["N", 0.5, 0.8333, 0.2254], ["N", 0.5, 0.3333, 0.2254], ["N", 0.6667, 0.6667, 0.2254], ["N", 0.8333, 1.0, 0.2254], ["N", 0.6667, 0.1667, 0.2254], ["N", 0.8333, 0.5, 0.2254], ["N", 0.0, 0.8333, 0.2254], ["N", 1.0, 0.3333, 0.2254], ["H", 0.3333, 1.0, 0.2463], ["H", 0.1667, 0.1667, 0.2463], ["H", 0.3333, 0.5, 0.2463], ["H", 0.5, 0.8333, 0.2463], ["H", 0.6667, 0.6667, 0.2463], ["H", 0.6667, 0.1667, 0.2463], ["H", 0.8333, 0.5, 0.2463], ["H", 0.0, 0.8333, 0.2463], ["H", 1.0, 0.3333, 0.2463], ["Ge", 0.8597, 0.5417, 0.6872], ["O", 0.9855, 0.0449, 0.707], ["O", 0.5111, 0.7295, 0.8333], ["O", 0.3795, 0.3181, 0.7138], ["Sc", 0.5449, 0.1608, 0.6378], ["O", 0.2506, 0.5486, 0.8045], ["O", 0.9538, 0.0318, 0.7646], ["O", 0.1204, 0.2942, 0.9633], ["O", 0.0898, 0.6361, 0.9297], ["O", 0.3181, 0.2111, 0.9626], ["O", 0.3822, 0.5917, 0.8769], ["Ge", 0.2183, 0.9429, 0.6301], ["O", 0.4959, 0.9069, 0.8697], ["O", 0.7988, 0.7808, 0.856], ["Ge", 0.7415, 0.2845, 0.9441], ["O", 0.1556, 0.1436, 0.9142], ["Ge", 0.8865, 0.071, 0.7315], ["O", 0.1882, 0.3918, 0.613], ["Ge", 0.9207, 0.87, 0.6279], ["O", 0.5713, 0.7321, 0.9208], ["O", 0.8569, 0.7385, 0.7536], ["O", 0.8199, 0.6233, 0.8134], ["O", 0.9844, 0.926, 0.8062], ["Ge", 0.3471, 0.5206, 0.6272], ["O", 0.4175, 0.1635, 0.8154], ["Ge", 0.918, 0.607, 0.9321], ["O", 0.4568, 0.8088, 0.78], ["O", 0.5792, 0.8603, 0.6498], ["O", 0.7321, 0.9083, 0.7381], ["O", 0.6009, 0.2771, 0.9634], ["Ge", 0.0255, 0.1165, 0.6741], ["O", 0.1642, 0.2562, 0.7792], ["Ge", 0.7929, 0.1689, 0.8279], ["O", 0.3979, 0.4119, 0.8118], ["Sc", 0.2879, 0.1218, 0.8922], ["Ge", 0.3363, 0.2507, 0.8282], ["O", 0.7422, 0.2991, 0.8229], ["O", 0.3651, 0.6874, 0.6092], ["O", 0.0412, 0.0024, 0.6066], ["Ge", 0.4589, 0.4763, 0.7325], ["O", 0.064, 0.8849, 0.6492], ["O", 0.8547, 0.7021, 0.6104], ["O", 0.842, 0.49, 0.7674], ["Ge", 0.4642, 0.3477, 0.943], ["O", 0.894, 0.7087, 0.9074], ["O", 0.1523, 0.7178, 0.7781], ["Ge", 0.0137, 0.5397, 0.7777], ["O", 0.8124, 0.1426, 0.8617], ["O", 0.9157, 0.1666, 0.8067], ["O", 0.3719, 0.4307, 0.662], ["Ge", 0.735, 0.9996, 0.6337], ["O", 0.6275, 0.0218, 0.8163], ["Ge", 0.2296, 0.81, 0.9321], ["O", 0.5588, 0.4929, 0.9642], ["O", 0.3271, 0.8154, 0.8266], ["Ge", 0.4797, 0.5754, 0.9022], ["O", 0.9022, 0.6419, 0.9658], ["Sc", 0.0332, 0.4137, 0.7192], ["Sc", 0.9118, 0.3081, 0.6404], ["Ge", 0.3625, 0.2784, 0.6784], ["O", 0.9975, 0.5141, 0.8143], ["O", 0.5252, 0.9855, 0.6098], ["O", 0.8637, 0.3201, 0.9712], ["O", 0.7309, 0.5036, 0.7126], ["Ge", 0.4911, 0.7862, 0.945], ["O", 0.8786, 0.217, 0.7269], ["Ge", 0.9121, 0.7906, 0.8289], ["O", 0.0694, 0.4483, 0.7589], ["O", 0.1526, 0.1608, 0.8301], ["O", 0.3412, 0.1098, 0.6145], ["O", 0.9552, 0.4723, 0.6127], ["Ge", 0.1374, 0.1607, 0.9484], ["O", 0.3856, 0.4267, 0.9221], ["Ge", 0.2907, 0.7191, 0.7954], ["O", 0.8309, 0.4074, 0.6628], ["Sc", 0.5831, 0.3425, 0.8791], ["O", 0.4849, 0.241, 0.6667], ["O", 0.3563, 0.6537, 0.9636], ["O", 0.34, 0.6314, 0.6557], ["O", 0.3491, 0.9221, 0.6498], ["O", 0.2283, 0.8825, 0.9632], ["O", 0.4896, 0.5211, 0.6118], ["Ge", 0.1797, 0.8245, 0.8694], ["O", 0.5886, 0.4962, 0.7559], ["Ge", 0.7618, 0.5573, 0.7465], ["O", 0.1812, 0.8098, 0.607], ["O", 0.7454, 0.8701, 0.6108], ["Ge", 0.8378, 0.483, 0.8268], ["O", 0.2177, 0.4696, 0.7052], ["O", 0.6192, 0.5494, 0.8896], ["O", 0.8361, 0.6409, 0.6626], ["Ge", 0.3614, 0.5531, 0.6856], ["O", 0.6558, 0.3299, 0.6129], ["O", 0.8825, 0.9814, 0.6526], ["Sc", 0.4553, 0.0384, 0.8365], ["O", 0.9984, 0.5627, 0.7068], ["O", 0.3911, 0.2821, 0.8637], ["Ge", 0.4279, 0.833, 0.6331], ["Ge", 0.0425, 0.1169, 0.8], ["O", 0.8563, 0.1503, 0.6106], ["O", 0.6264, 0.9039, 0.9664], ["Ge", 0.2877, 0.4292, 0.7877], ["Ge", 0.8058, 0.8549, 0.7641], ["O", 0.783, 0.4959, 0.8619], ["O", 0.3577, 0.5035, 0.7564], ["O", 0.0118, 0.2631, 0.6688], ["O", 0.4756, 0.2502, 0.9148], ["O", 0.5723, 0.1699, 0.8689], ["Sc", 0.8127, 0.5181, 0.63], ["O", 0.223, 0.6954, 0.8726], ["O", 0.7966, 0.433, 0.9225], ["O", 0.7138, 0.8184, 0.795], ["O", 0.7045, 0.1427, 0.925], ["O", 0.1951, 0.1454, 0.6689], ["Ge", 0.392, 0.7356, 0.8577], ["Ge", 0.5798, 0.8458, 0.8061], ["O", 0.0204, 0.0021, 0.9632], ["O", 0.1962, 0.8954, 0.9045], ["O", 0.2763, 0.9968, 0.8584], ["O", 0.0142, 0.755, 0.8537], ["Sc", 0.6552, 0.0674, 0.8871], ["Ge", 0.796, 0.6535, 0.8776], ["O", 0.4049, 0.8574, 0.9262], ["O", 0.7139, 0.1358, 0.65], ["O", 0.5062, 0.6098, 0.7074]]}, "definitions": "The barrier for holes is the channel's valence edge less the insulator's, and that for electrons is the insulator's conduction edge less the channel's. By our own rule, the glass's valence edge passes over one filled level for every 20 anions, which in oxides usually puts it 0.2 to 0.7 eV under the highest, and with nitrogen can put it further. Its conduction edge passes over up to as many empty levels that are spread over fewer than ten atoms.", "run_times": ["r²SCAN and HSE06 on the channel's crystal (4 atoms): 11 s on 16 vCPUs (Intel Xeon).", "melt, quench and vibrations of the glass with PET-MAD, 6 runs (116 atoms): 2,376 to 3,223 s each on 4 vCPUs (AMD EPYC).", "r²SCAN relaxation of the glass in the DFT code, 6 runs (116 atoms): 226 to 711 s each on 16 vCPUs (AMD EPYC, Intel Xeon).", "levels of the glass in the DFT code, once with HSE06 and twice with dielectric-dependent PBE0, 6 runs (116 atoms): 438 to 780 s each on 16 vCPUs (AMD EPYC).", "melt and quench of the insulator on the channel with PET-MAD, 10 runs (293 atoms): 1,274 to 1,779 s each on 16 vCPUs (AMD EPYC).", "r²SCAN relaxation of the stack in the DFT code, 10 runs (383 atoms): 318 to 1,146 s each on 16 vCPUs (AMD EPYC)."]}